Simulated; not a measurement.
{"formula": "Cu2CdMnS4", "space_group": "I-42m", "property": "band gap", "method": {"name": "HSE06, without phonons or spin–orbit coupling", "program": "dft", "known_error": "In our tests HSE06 and r²SCAN disagreed on which magnets are half-metals, as on Co₂MnSi and Co₂FeSi, and we have no test of one spin's gap against measurement."}, "notes": ["HSE06 exaggerates a metal's splitting of the spins, and can make a half-metal of one that really has no such gap, or no moments.", "The calculation keeps the crystal's symmetry, so it could miss a gap that needs orbitals or charges to order, or atoms to pair.", "The remaining notes are on the crystal's structure and ground state.", "Without a U, r²SCAN can turn an insulating sulfide or selenide with moments into a metal, as r²SCAN did GaV₄S₈ in our tests, though most such metals had no gap in HSE06 either.", "r²SCAN can give a metal moments that are too large, or that the real one lacks, and can choose the wrong order."], "caution": "The crystal's structure or ground state is in some doubt; see the notes after the results.", "values": {"band_gap_eV": 0.0, "gap_of_one_spin_eV": 3.4}, "structure": {"cell": {"a": 5.445, "c": 10.659}, "sites": [["Cu", "4d", 0, 0.5, 0.25], ["Cd", "2a", 0, 0, 0], ["Mn", "2b", 0, 0, 0.5], ["S", "8i", 0.2304, 0.2304, 0.3634]], "relaxed_in": "r²SCAN", "starting_structure": "a calculated one from the Alexandria database"}, "ground_state": {"method": "r²SCAN", "program": "dft", "energy_above_hull_meV_per_atom": 38, "band_gap_eV": 0.0, "magnetic_order": "ferrimagnetic"}, "notes_on_the_results": {"notes": ["It is a half-metal in HSE06: the minority spin has a gap of 3.40 eV, with the Fermi level about 0.6 eV above the gap's lower edge.", "In r²SCAN it is a half-metal too.", "The remaining notes are on the crystal's structure and ground state.", "The Mn ions lie on a symmetry axis and, by a rough count from the net moment, may have their d level partly filled. Uniform strains that split it led to no clearly lower state, but no run started from a Jahn–Teller distortion that alternates from ion to ion. So r²SCAN could have missed a gap that needs such a distortion, or an order of the orbitals or charges."]}, "run_times": {"this_property": ["HSE06 single point with band energies, 2 runs (8 atoms, 5×5×5 k-mesh, bands at 11 k-points, spin-polarised): 1.7 to 2.2 min each on 16 vCPUs (Intel Xeon).", "PBEsol+U single point, 2 runs (8 atoms, 16 k-points, spin-polarised): 4 to 5 s each on 4 vCPUs (Intel Xeon).", "PBEsol+U search for the lowest filling of the orbitals (8 atoms, 16 k-points, spin-polarised, light settings): 6 s on 4 vCPUs (Intel Xeon).", "Together these used 64 vCPU-minutes."]}}